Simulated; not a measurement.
{"formula": "SmBi2O4Br", "space_group": "P4/mmm", "property": "electric field gradients and quadrupole couplings", "method": {"name": "r²SCAN", "program": "our DFT code", "known_error": "In our tests on 74 crystals, 83 quadrupole couplings of various elements lay typically 10% from the measured ones, and within 25% four times in five, though small ones can be far off."}, "notes": ["The gradients are for atoms at rest. Vzz is the tensor's principal value of largest size. A coupling is the size of eQVzz/h, for the isotope's tabulated quadrupole moment Q (Stone, IAEA, INDC(NDS)-0833, 2021, and for Bi arXiv:2503.19488). The gradients are calculated with harder PAW data than usual, which can change the gradients at elements other than Bi by about a tenth.", "Spin–orbit coupling is left out, which can move the gradients at and beside Bi. In our tests it moved some heavy elements' by next to nothing, and Bi's in Bi₂Se₃ by over half.", "Any hyperfine field from the 4f moments of Sm is left out.", "The remaining notes are on the crystal's structure and ground state.", "Sm is calculated as trivalent, with its 4f electrons held in the core, so their moment and levels are left out. Its PAW file is pslibrary's, regenerated with an added f projector that was set by agreement with VASP.", "Sm's empty 4f level may really lie below the conduction band, and narrow the gap.", "The gap in r²SCAN is typically 20 to 30% too narrow, by our tests.", "With spin–orbit coupling a gap in r²SCAN is usually too narrow, so it needn't be nearer the real one than the gap without.", "The ground state's values with spin–orbit coupling are our DFT code's without it, plus the changes that VASP finds in r²SCAN, since our DFT code can't add it with our PAW files that hold 4f electrons in the core."], "caution": "Some of these results are doubtful; see the notes after them.", "values": {"sites": {"Sm": {"Vzz_1e21_V_per_m2": null}, "Bi": {"Vzz_1e21_V_per_m2": -21.1, "asymmetry": 0.0, "Vzz_axis": "along c", "isotope": "209Bi", "quadrupole_coupling_size_MHz": 215, "highest_NQR_line_MHz": 35.9}, "O": {"Vzz_1e21_V_per_m2": 7.13, "asymmetry": 0.88, "isotope": "17O", "quadrupole_coupling_size_MHz": 4.41, "highest_NQR_line_MHz": 1.19}, "Br": {"Vzz_1e21_V_per_m2": 2.56, "asymmetry": 0.0, "isotope": "79Br", "quadrupole_coupling_size_MHz": 19.1, "highest_NQR_line_MHz": 9.57}}}, "structure": {"cell": {"a": 3.919, "c": 9.304}, "sites": [["Sm", "1a", 0, 0, 0], ["Bi", "2h", 0.5, 0.5, 0.2703], ["O", "4i", 0, 0.5, 0.1538], ["Br", "1b", 0, 0, 0.5]], "relaxed_in": "r²SCAN", "starting_structure": "a measured one from the Crystallography Open Database"}, "ground_state": {"method": "r²SCAN", "program": "our DFT code", "energy_above_hull_meV_per_atom": 0, "magnetic_order_without_4f_moments": "none"}, "notes_on_the_results": {"notes": ["In 10²¹ V/m², Vzz comes out as −6.79 (asymmetry 0.00) at Sm. That isn't given as a value, since the 4f electrons are frozen as a round shell, which leaves out their own gradient.", "By Löwdin's projections, Bi's p orbital along the axis of Vzz holds 0.67 electrons, and the two across it 0.54 each on average. These counts move charge from anions to cations, so they compare only between sites with like neighbours, and to about 0.03 electron. In our tests an imbalance of under 0.2 electron followed the gradient poorly.", "Where the asymmetry is near 1, Vzz's sign and axis say little.", "The remaining notes are on the crystal's structure and ground state.", "The ground state's band edges weren't searched for again with spin–orbit coupling, so its gap with that may be too wide."]}, "run_times": {"this_property": ["Our DFT code, r²SCAN single point with electric field gradients (8 atoms, 256 k-points, 800 eV cutoff): 12 s on 4 vCPUs (AMD EPYC).", "Our DFT code, r²SCAN single point (8 atoms, 256 k-points): 7 s on 4 vCPUs (AMD EPYC).", "Together these used 76 vCPU-seconds."]}}